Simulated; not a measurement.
{"formula": "Na3LiCr2S6", "space_group": "C2/m", "property": "relaxed structure and formation energy", "method": {"name": "r²SCAN", "program": "dft", "known_error": "On magnetic metals in our tests, it missed measured formation enthalpies by 0.08 eV per atom and volumes by 2% on average. Its competing phases and elements may have used any of our builds. Put on one zero, their energies agreed within 0.13 meV per atom in nine of ten, but about one magnetic run in fifty ended in another state."}, "notes": ["A learned potential took the relaxation's first steps, and DFT finished it. No distortion of lower symmetry was looked for, except any that an order of spins or orbitals brings, so the crystal may be unstable against one.", "The hull is built from a list of measured and predicted phases of these elements, in the same method. Most of those were relaxed by a learned potential and then loosely by DFT, which in a few left the potential's cell as it was.", "In our tests the cohesive energies of 22 transition metals missed by 0.4 eV per atom on average, and a compound carries its elements' errors in proportion.", "A label such as Na1 counts that element's sites, in the structure's order.", "Our list of phases has no other structure of this formula, so none was compared.", "Without a U, r²SCAN can turn an insulating sulfide or selenide with moments into a metal, as r²SCAN did GaV₄S₈ in our tests, though most such metals had no gap in HSE06 either.", "r²SCAN can give a metal moments that are too large, or that the real one lacks, and can choose the wrong order."], "caution": "Some of these results are doubtful; see the notes after them.", "values": {"formation_energy_eV_per_atom": -1.089, "energy_above_hull_meV_per_atom": 118, "cohesive_energy_eV_per_atom": 3.55, "band_gap_eV": 0.0, "states_at_fermi_level_per_eV_per_atom": 0.34, "unenhanced_sommerfeld_coefficient_mJ_per_K2_per_mol_of_atoms": 0.81, "density_g_per_cm3": 2.85, "volume_Å3_per_atom": 18.05, "magnetic_order": "ferromagnetic", "kind_of_order_is_decided_in_this_method": true, "net_moment_μB_per_formula_unit": 4.01, "dimensions_of_bonding": 3, "is_polar": false, "nearest_neighbours_Å": {"Cr–S": 2.39, "Li–S": 2.59, "Na–S": 2.71}, "neighbours": {"Na1": "6 S (2 at 2.71 and 4 at 2.89 Å) [NaS₆ octahedron, angles 76 to 104°]", "Na2": "6 S (2 at 2.75, 2 at 2.82 and 2 at 2.90 Å) [NaS₆ octahedron, angles 75 to 106°]", "Li": "6 S (2 at 2.59 and 4 at 2.61 Å) [LiS₆ octahedron, angles 84 to 96°]", "Cr": "6 S (4 at 2.39 and 2 at 2.40 Å) [CrS₆ octahedron, angles 82 to 94°]", "S1": "2 Cr at 2.40 Å, 1 Li at 2.59 Å and 3 Na (1 at 2.71 and 2 at 2.82 Å)", "S2": "2 Cr at 2.39 Å, 1 Li at 2.61 Å and 3 Na (1 at 2.75, 1 at 2.89 and 1 at 2.90 Å)"}, "shortest_distances_of_other_pairs_Å": {"Na–Na": 3.38, "Cr–Cr": 3.57, "Li–Cr": 3.58, "Na–Li": 3.8, "Na–Cr": 3.84}, "lowest_mixture_of_other_formulas": [{"formula": "NaCrS2", "space_group": "R-3m", "share_of_atoms": 0.667, "formation_energy_eV_per_atom": -1.269, "structure_is_from": "the Materials Project"}, {"formula": "Li2S", "space_group": "Fm-3m", "share_of_atoms": 0.125, "formation_energy_eV_per_atom": -1.511, "structure_is_from": "the Materials Project"}, {"formula": "NaS2", "space_group": "I-42d", "share_of_atoms": 0.125, "formation_energy_eV_per_atom": -0.709, "structure_is_from": "the Materials Project"}, {"formula": "Na2S2", "space_group": "P6_3/mmc", "share_of_atoms": 0.083, "formation_energy_eV_per_atom": -1.007, "structure_is_from": "the Materials Project"}], "energy_above_that_mixture_meV_per_atom": 118}, "structure": {"cell": {"a": 6.203, "b": 10.771, "c": 6.812, "beta": 107.85}, "sites": [["Na", "2a", 0, 0, 0], ["Na", "4g", 0, 0.343, 0], ["Li", "2d", 0, 0.5, 0.5], ["Cr", "4h", 0, 0.1677, 0.5], ["S", "4i", 0.2082, 0, 0.7034], ["S", "8j", 0.2503, 0.1809, 0.2945]], "relaxed_in": "r²SCAN", "before_relaxation": {"source": "a calculated one from the Alexandria database", "space_group": "C2/m", "cell": {"a": 6.226, "b": 10.819, "c": 6.855, "beta": 107.9}, "sites": [["Na", "2a", 0, 0, 0], ["Na", "4g", 0, 0.3429, 0], ["Li", "2d", 0, 0.5, 0.5], ["Cr", "4h", 0, 0.1678, 0.5], ["S", "4i", 0.2039, 0, 0.7008], ["S", "8j", 0.2491, 0.183, 0.298]]}}, "notes_on_the_results": {"notes": ["The states at the Fermi level are averaged over about 0.1 eV. Its bands overlap so little that this average may be what gives it most of them, so they and the Sommerfeld coefficient are only rough.", "Through its 6 S, each Na shares edges with 6 Na, 2 Li and 4 Cr, and corners with 2 Li and 4 Cr. Through its 6 S, Li shares edges with 6 Na and 6 Cr, and corners with 6 Na. Through its 6 S, Cr shares edges with 6 Na, 3 Li and 3 Cr, and corners with 6 Na.", "The formation energy is relative to bcc Na, bcc Li, antiferromagnetic bcc Cr and orthorhombic S₈.", "Any gap is under 0.05 eV, as the valence and conduction bands touch or nearly do."]}, "run_times": {"relaxation_and_ground_state": ["The learned potential PET-OMat, first guess at the structure, which DFT may not use (12 atoms): 10 s on 4 vCPUs (AMD EPYC).", "r²SCAN single point (12 atoms, 45 k-points, spin-polarised): 13 s on 4 vCPUs (Intel Xeon).", "r²SCAN single point, 20 runs: from 6 s (12 atoms, 245 k-points, light settings) to 93 s (12 atoms, 8×8×8 k-mesh, spin-polarised) on 16 vCPUs, summing to 9.8 min.", "r²SCAN relaxation, 3 runs (spin-polarised, 5 steps): from 9 s (12 atoms, 180 k-points) to 60 s (24 atoms, 108 k-points) on 16 vCPUs, summing to 1.8 min.", "r²SCAN single point with band energies, 2 runs (12 atoms, 8×8×8 k-mesh, spin-polarised): 31 s (bands at 10 k-points) and 38 s (bands at 306 k-points) on 16 vCPUs (Intel Xeon).", "Together these used 3.4 vCPU-hours."]}}